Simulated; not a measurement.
{"formula": "Tl3MnPu2Se6", "space_group": "C2/m", "property": "orbital make-up of the electronic states", "method": {"name": "r²SCAN+rVV10, with Löwdin's projections of the states", "program": "our DFT code", "known_error": "In our tests on 61 crystals, our DFT code and VASP agreed within 0.05 eV on a centre and 1 point on a share nine times in ten, but another choice of orbitals often changes a share by 10 to 60% of itself, and typically moves a centre by 0.1 eV, or by 0.3 for an early metal's d and 0.7 for a metal's p."}, "notes": ["Our DFT code projects the states on free atoms' orbitals, made orthogonal by Löwdin's method, and our own script averages over energy, so counts and shares are approximate.", "A shell's centre is the mean energy of the middle 80% of its filled states, over all its element's atoms, and its marks are the means around their 10% and 90% points. Its count includes its share of the bonds, so a formally empty shell has one too.", "Energies are from the Fermi level, and states are counted down to −12 eV, or −17 for Tl 6s, Tl 6p, Pu 6d and Se 4p. A shell may have gaps between its marks, so its centre is a mean and needn't be a level. Weight in a distant band can pull a mark far out, and the centre too.", "In reality the 5f states of Pu are much changed by spin–orbit coupling and by correlation, which are left out, so their figures are only a rough guide.", "Densities of states are of both spins, and are converged to about 5%, except beside narrow peaks and in dips. Those at the Fermi level are averaged over about 0.1 eV, so beside a steep edge they take in its tail.", "The rest of the states lies in shells that aren't named, such as most elements' outer s, or in no orbital, as between the atoms. Most metals' empty p shells aren't projected on, so their neighbours' counts and shares take in part of that weight.", "The d shell of Pu is wide enough to take in part of the neighbours' states, so its weight in the filled states and at the Fermi level can be too high.", "These states are calculated without spin–orbit coupling, which would split Se 4p and Tl 6p.", "The remaining notes are on the crystal's structure and ground state.", "A partly filled 5f shell has several states in r²SCAN, and a calculation can end in one that is up to 0.1 eV per atom above the lowest, with another gap and another ranking of the magnetic orders.", "r²SCAN puts the filled 5f levels of plutonium too high and the empty ones too low, which can close a gap, and then makes its magnetic order unreliable.", "Without a U, r²SCAN+rVV10 can turn an insulating sulfide or selenide with moments into a metal, as r²SCAN did GaV₄S₈ in our tests, though most such metals had no gap in HSE06 either.", "r²SCAN+rVV10 can give a metal moments that are too large, or that the real one lacks, and can choose the wrong order."], "caution": "The crystal's structure or ground state is in some doubt; see the notes after the results.", "structure": {"cell": {"a": 7.076, "b": 12.367, "c": 8.013, "beta": 107.6}, "sites": [["Tl", "2a", 0, 0, 0], ["Tl", "4g", 0, 0.3293, 0], ["Mn", "2d", 0, 0.5, 0.5], ["Pu", "4h", 0, 0.1657, 0.5], ["Se", "4i", 0.2454, 0, 0.7081], ["Se", "8j", 0.2269, 0.3402, 0.6997]], "relaxed_in": "r²SCAN+rVV10", "starting_structure": "a calculated one from the Alexandria database"}, "values": {"filled_shells": {"Tl 6s": {"electrons_per_atom": 1.9, "centre_eV": -4.87, "lower_mark_eV": -6.4, "upper_mark_eV": -1.4}, "Tl 6p": {"electrons_per_atom": 1.0, "centre_eV": null, "lower_mark_eV": null, "upper_mark_eV": -1.6}, "Mn 3d": {"electrons_per_atom": 5.3, "centre_eV": -3.33, "lower_mark_eV": -4.1, "upper_mark_eV": -1.5}, "Pu 6d": {"electrons_per_atom": 2.2, "centre_eV": null, "lower_mark_eV": null, "upper_mark_eV": -1.5}, "Pu 5f": {"electrons_per_atom": 5.2, "centre_eV": -1.32, "lower_mark_eV": -2.4, "upper_mark_eV": -0.4}, "Se 4p": {"electrons_per_atom": 4.5, "centre_eV": -2.64, "lower_mark_eV": -4.5, "upper_mark_eV": -1.2}}, "states_at_the_fermi_level_per_eV_per_atom": 0.27, "mean_states_per_eV_per_atom_in_ranges_from_the_fermi_level": {"−1.5 to 0 eV": 0.67, "−0.3 to 0 eV": 0.29, "0 to 0.3 eV": 0.48, "0 to 1.5 eV": 0.28}, "shares_at_the_fermi_level_percent": {"Pu 5f": 77, "Se 4p": 14, "Pu 6d": 3, "Tl 6p": 2, "Mn 3d": 1, "Tl 6s": 1, "the rest": 2}, "states_at_the_fermi_level_per_eV_per_atom_of_its_element": {"Tl 6s": 0.01, "Tl 6p": 0.018, "Mn 3d": 0.048, "Pu 6d": 0.052, "Pu 5f": 1.26, "Se 4p": 0.079}}, "ground_state": {"method": "r²SCAN+rVV10", "program": "our DFT code", "energy_above_hull_meV_per_atom": 19, "magnetic_order": "ferromagnetic", "kind_of_order_is_decided_in_this_method": false}, "notes_on_the_results": {"notes": ["Part of Tl 6p lies far down, among the s bands, which pull its lower mark down to −12.8 eV, and can pull its centre too, which comes out at −4.58 eV, so neither is given as a value.", "Part of Pu 6d lies far down, among the s bands, which pull its lower mark down to −12.9 eV, and can pull its centre too, which comes out at −4.75 eV, so neither is given as a value.", "Within 1.5 eV of the Fermi level the density of states, per eV and atom and averaged over about 0.1 eV, is highest (1.21) at −1.30 eV. Within 1.5 eV of the Fermi level it is lowest (0.006) at +1.25 eV.", "The remaining notes are on the crystal's structure and ground state.", "The ground state's moments on plutonium are the spins alone, without the orbital moments that spin–orbit coupling brings. The real moments on plutonium, and their order, may be quite different, or they may vanish.", "The magnetic order is undecided, since the lowest states are too close to rank with confidence.", "Spin–orbit coupling takes the ground state's density of states at the Fermi level from 0.27 to 0.42 per eV per atom."]}, "run_times": {"this_property": ["Our DFT code, r²SCAN+rVV10 single point with density of states (12 atoms, 180 k-points, 1,089-point k-mesh for the density of states, spin-polarised): 9.3 min on 16 vCPUs (Intel Xeon)."]}}